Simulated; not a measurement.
{"formula": "Hf3Ni2Ru", "space_group": "P4/mmm", "property": "optical response and colour of a metal", "method": {"name": "r²SCAN", "program": "dft", "known_error": "In our tests on 21 metals, its reflectance near 633 nm missed the measured one by 4 percentage points in the median, but by 19 to 28 in copper, TiN and AuAl₂, and in an earlier test by 38 in VN."}, "notes": ["The spectrum is that of independent particles, without local fields or spin–orbit coupling. The free electrons' damping isn't calculated, but taken as 0.1 eV. The transitions between bands are smeared by 0.1 eV, and their lifetimes, which would smooth peaks and dips, are left out.", "A reflectance is a flat surface's at normal incidence, and the colour is that of its mirror reflection in daylight. They and ε are means over polarisations. The film is free-standing and has that mean ε, and the sunlight is AM1.5G. The sphere is far smaller than the wavelength, and a value for a range is a mean over photon energy. The dip is the lowest clear local minimum from 390 to 750 nm, and its place is only rough.", "The lowest plasmon is taken as the first energy at which ε₁ rises through zero with an ε₂ under 2, or under 5 if that zero is sharp. The strongest peak of energy loss can lie far higher. Over 8 eV ε₁ often grazes zero, so the plasmon can be many eV wide, and another zero could have counted. Its energy hasn't been tested against measurement."], "values": {"unscreened_plasma_energy_of_free_electrons_eV": 4.62, "least_unscreened_plasma_energy_over_polarisations_eV": 4.0, "polarisation_of_plasmon_and_onset": "across c", "lowest_plasmon_eV": 13.63, "interband_onset_eV": null, "reflectance_percent": {"450 nm": 40, "550 nm": 45, "633 nm": 48, "650 nm": 50}, "permittivity_at_633_nm": {"ε1": 0.2, "ε2": 14}, "dip_in_reflectance": {"wavelength_nm": 440, "reflectance_percent": 40}, "interband_ε2": {"0.5 eV": 70, "0.75 eV": 47, "1 eV": 24, "1.25 eV": 21, "1.5 eV": 19, "2 eV": 14, "3 eV": 13, "5 eV": 14}, "colour_CIELAB": {"L*": 73, "a*": 0, "b*": 5, "C*": 5}, "sunlight_absorbed_by_an_opaque_piece_percent": 44, "daylight_through_a_10_nm_film_percent": 31, "width_of_hyperbolic_range_eV": 0.0, "absorption_of_a_small_sphere_in_water_um2_per_um3": {"400 to 700 nm": 15, "700 to 1350 nm": 6.7}, "mean_interband_ε2_from_800_to_2500_nm": 33}, "structure": {"cell": {"a": 3.171, "c": 9.659}, "sites": [["Hf", "1a", 0, 0, 0], ["Hf", "2g", 0, 0, 0.3297], ["Ni", "2h", 0.5, 0.5, 0.1706], ["Ru", "1d", 0.5, 0.5, 0.5]], "relaxed_in": "r²SCAN", "starting_structure": "a calculated one from the Alexandria database"}, "ground_state": {"method": "r²SCAN", "program": "dft", "energy_above_hull_meV_per_atom": 90, "magnetic_order": "none"}, "notes_on_the_results": {"notes": ["The free electrons' plasma energy is 4.62 eV (4.9 across c and 4.0 along c). The plasmon is given for light polarised across c, where the crystal conducts best. That polarisation's ε₁ first rises through zero at 1.94 eV, but with an ε₂ of 15 that is too damped to count as a plasmon. The lowest zero that is sharp, or has little loss, is the plasmon at 13.63 eV.", "Up to 8 eV, the mean ε₂ of the transitions between bands has a local peak of 16 at 3.6 eV. For light polarised across c, the ε₂ of the transitions between bands is already over 1 at 0.3 eV, the lowest energy that is looked at, so no onset is given. A clear window, in which it stays under 1 just above the plasmon, is looked for only where the plasmon lies under 5 eV.", "The absorption of a small sphere of it in water has no strong, clear peak between 0.5 and 5 eV, but rises to 36 μm² per μm³ by 5 eV. The sphere's plasmon needs ε₁ near −3.5 and a small ε₂.", "From 4.81 eV to 5.13 eV, ε₁ is negative for one polarisation and positive for another. But to count as hyperbolic it has to be larger in size than ε₂ in both, and no such range is 0.05 eV wide. Within that stretch it comes nearest at 4.96 eV, where ε is 0.92 + 13i across c and −2.2 + 15i along c."]}, "run_times": {"this_property": ["r²SCAN single point with independent-particle optics (6 atoms, 588 k-points, 147-point k-mesh for the optics, 127 bands, k·p interpolation between the k-points): 61 s on 4 vCPUs (AMD EPYC)."]}}